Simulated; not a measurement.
{"formula": "C4H17N8O4PS2", "space_group": "P-1", "property": "electric field gradients and quadrupole couplings", "method": {"name": "r²SCAN+rVV10", "program": "dft", "known_error": "In our tests on 74 crystals, 83 quadrupole couplings of various elements lay typically 10% from the measured ones, and within 25% four times in five, though small ones can be far off."}, "notes": ["The gradients are for atoms at rest. Vzz is the tensor's principal value of largest size. A coupling is the size of eQVzz/h, for the isotope's tabulated quadrupole moment Q (Stone, IAEA, INDC(NDS)-0833, 2021). A site's number counts its element's sites in the structure's order.", "Our tests had no ²H, and no ¹⁴N in a molecule. Where water or a CH₃, NH₃ or NH₄ group turns, a measured coupling is an average, and can be far smaller.", "The remaining notes are on the crystal's structure and ground state.", "In a crystal of molecules, the gap in r²SCAN+rVV10 was typically 35 to 45% narrower than by G₀W₀ in our tests."], "caution": "Some of these results are doubtful; see the notes after them.", "structure": {"cell": {"a": 7.532, "b": 7.844, "c": 12.14, "alpha": 73.56, "beta": 73.58, "gamma": 86.05}, "sites": [["C", "2i", 0.019, 0.1549, 0.1406], ["C", "2i", 0.0583, 0.6719, 0.5311], ["C", "2i", 0.1454, 0.1078, 0.8606], ["C", "2i", 0.2588, 0.2072, 0.4431], ["H", "2i", -0.0043, 0.3377, 0.8621], ["H", "2i", 0.0467, 0.8474, 0.3776], ["H", "2i", 0.1288, 0.911, 0.1341], ["H", "2i", 0.1122, 0.5089, 0.6803], ["H", "2i", 0.1602, 0.403, 0.3209], ["H", "2i", 0.2116, 0.3231, 0.14], ["H", "2i", 0.2318, 0.3471, 0.8585], ["H", "2i", 0.2685, 0.7518, 0.3842], ["H", "2i", 0.2916, 0.1069, 0.1302], ["H", "2i", 0.2987, 0.5498, 0.5519], ["H", "2i", 0.3118, 0.899, 0.8603], ["H", "2i", 0.4178, 0.0928, 0.8647], ["H", "2i", 0.4467, 0.6493, 0.0104], ["H", "2i", 0.4562, 0.3506, 0.2933], ["H", "2i", 0.4162, 0.2349, 0.6225], ["H", "2i", 0.4708, 0.8408, 0.6144], ["H", "2i", 0.4749, 0.3619, 0.6877], ["P", "2i", 0.3795, 0.6504, 0.1311], ["O", "2i", 0.2024, 0.5361, 0.1821], ["O", "2i", 0.345, 0.8438, 0.1328], ["O", "2i", 0.4705, 0.432, 0.8079], ["O", "2i", 0.498, 0.3331, 0.6105], ["N", "2i", -0.0053, 0.0176, 0.8631], ["N", "2i", 0.128, 0.7559, 0.4178], ["N", "2i", 0.1212, 0.2768, 0.8598], ["N", "2i", 0.1225, 0.3164, 0.4078], ["N", "2i", 0.1619, 0.5617, 0.5913], ["N", "2i", 0.1896, 0.1981, 0.1359], ["N", "2i", 0.3065, 0.0305, 0.8597], ["N", "2i", 0.4239, 0.2377, 0.3642], ["S", "2i", 0.154, 0.6978, 0.8507], ["S", "2i", 0.2263, 0.0444, 0.5736]], "relaxed_in": "r²SCAN+rVV10", "starting_structure": "a measured one from the Crystallography Open Database"}, "values": {"sites": {"C1": {"Vzz_1e21_V_per_m2": 2.76, "asymmetry": 0.87}, "C2": {"Vzz_1e21_V_per_m2": 2.5, "asymmetry": 0.54}, "C3": {"Vzz_1e21_V_per_m2": 2.42, "asymmetry": 0.56}, "C4": {"Vzz_1e21_V_per_m2": 2.84, "asymmetry": 0.76}, "H1": {"Vzz_1e21_V_per_m2": 2.87, "asymmetry": 0.2, "isotope": "2H", "quadrupole_coupling_size_MHz": 0.199, "highest_NQR_line_MHz": 0.159}, "H2": {"Vzz_1e21_V_per_m2": 3.16, "asymmetry": 0.18, "isotope": "2H", "quadrupole_coupling_size_MHz": 0.218, "highest_NQR_line_MHz": 0.174}, "H3": {"Vzz_1e21_V_per_m2": 2.11, "asymmetry": 0.34, "isotope": "2H", "quadrupole_coupling_size_MHz": 0.146, "highest_NQR_line_MHz": 0.122}, "H4": {"Vzz_1e21_V_per_m2": 3.59, "asymmetry": 0.19, "isotope": "2H", "quadrupole_coupling_size_MHz": 0.248, "highest_NQR_line_MHz": 0.198}, "H5": {"Vzz_1e21_V_per_m2": 2.04, "asymmetry": 0.34, "isotope": "2H", "quadrupole_coupling_size_MHz": 0.141, "highest_NQR_line_MHz": 0.118}, "H6": {"Vzz_1e21_V_per_m2": 2.94, "asymmetry": 0.18, "isotope": "2H", "quadrupole_coupling_size_MHz": 0.203, "highest_NQR_line_MHz": 0.162}, "H7": {"Vzz_1e21_V_per_m2": 2.91, "asymmetry": 0.19, "isotope": "2H", "quadrupole_coupling_size_MHz": 0.201, "highest_NQR_line_MHz": 0.16}, "H8": {"Vzz_1e21_V_per_m2": 3.0, "asymmetry": 0.16, "isotope": "2H", "quadrupole_coupling_size_MHz": 0.207, "highest_NQR_line_MHz": 0.164}, "H9": {"Vzz_1e21_V_per_m2": 3.4, "asymmetry": 0.18, "isotope": "2H", "quadrupole_coupling_size_MHz": 0.235, "highest_NQR_line_MHz": 0.187}, "H10": {"Vzz_1e21_V_per_m2": 3.27, "asymmetry": 0.17, "isotope": "2H", "quadrupole_coupling_size_MHz": 0.226, "highest_NQR_line_MHz": 0.179}, "H11": {"Vzz_1e21_V_per_m2": 2.89, "asymmetry": 0.22, "isotope": "2H", "quadrupole_coupling_size_MHz": 0.2, "highest_NQR_line_MHz": 0.161}, "H12": {"Vzz_1e21_V_per_m2": 2.98, "asymmetry": 0.18, "isotope": "2H", "quadrupole_coupling_size_MHz": 0.206, "highest_NQR_line_MHz": 0.164}, "H13": {"Vzz_1e21_V_per_m2": 1.67, "asymmetry": 0.01, "isotope": "2H", "quadrupole_coupling_size_MHz": 0.116, "highest_NQR_line_MHz": 0.087}, "H14": {"Vzz_1e21_V_per_m2": 2.7, "asymmetry": 0.2, "isotope": "2H", "quadrupole_coupling_size_MHz": 0.187, "highest_NQR_line_MHz": 0.15}, "H15": {"Vzz_1e21_V_per_m2": 3.96, "asymmetry": 0.1, "isotope": "2H", "quadrupole_coupling_size_MHz": 0.274, "highest_NQR_line_MHz": 0.212}, "H16": {"Vzz_1e21_V_per_m2": 3.3, "asymmetry": 0.15, "isotope": "2H", "quadrupole_coupling_size_MHz": 0.228, "highest_NQR_line_MHz": 0.18}, "H17": {"Vzz_1e21_V_per_m2": 3.0, "asymmetry": 0.13, "isotope": "2H", "quadrupole_coupling_size_MHz": 0.207, "highest_NQR_line_MHz": 0.162}, "P": {"Vzz_1e21_V_per_m2": 0.54, "asymmetry": 0.8}, "O1": {"Vzz_1e21_V_per_m2": 7.07, "asymmetry": 0.13, "isotope": "17O", "quadrupole_coupling_size_MHz": 4.38, "highest_NQR_line_MHz": 1.31}, "O2": {"Vzz_1e21_V_per_m2": 7.13, "asymmetry": 0.3, "isotope": "17O", "quadrupole_coupling_size_MHz": 4.41, "highest_NQR_line_MHz": 1.3}, "O3": {"Vzz_1e21_V_per_m2": 7.05, "asymmetry": 0.11, "isotope": "17O", "quadrupole_coupling_size_MHz": 4.36, "highest_NQR_line_MHz": 1.31}, "O4": {"Vzz_1e21_V_per_m2": -13.0, "asymmetry": 0.95, "isotope": "17O", "quadrupole_coupling_size_MHz": 8.03, "highest_NQR_line_MHz": 2.14}, "N1": {"Vzz_1e21_V_per_m2": -7.28, "asymmetry": 0.62, "Vzz_axis": "at 89° to the line to its nearest atom, an H", "isotope": "14N", "quadrupole_coupling_size_MHz": 3.6, "highest_NQR_line_MHz": 3.26}, "N2": {"Vzz_1e21_V_per_m2": -6.32, "asymmetry": 0.58, "Vzz_axis": "at 84° to the line to its nearest atom, an H", "isotope": "14N", "quadrupole_coupling_size_MHz": 3.12, "highest_NQR_line_MHz": 2.8}, "N3": {"Vzz_1e21_V_per_m2": -6.57, "asymmetry": 0.56, "Vzz_axis": "at 89° to the line to its nearest atom, an H", "isotope": "14N", "quadrupole_coupling_size_MHz": 3.25, "highest_NQR_line_MHz": 2.89}, "N4": {"Vzz_1e21_V_per_m2": -7.15, "asymmetry": 0.66, "Vzz_axis": "at 89° to the line to its nearest atom, an H", "isotope": "14N", "quadrupole_coupling_size_MHz": 3.53, "highest_NQR_line_MHz": 3.23}, "N5": {"Vzz_1e21_V_per_m2": -7.77, "asymmetry": 0.38, "Vzz_axis": "at 87° to the line to its nearest atom, an H", "isotope": "14N", "quadrupole_coupling_size_MHz": 3.84, "highest_NQR_line_MHz": 3.24}, "N6": {"Vzz_1e21_V_per_m2": -6.59, "asymmetry": 0.46, "Vzz_axis": "at 90° to the line to its nearest atom, an H", "isotope": "14N", "quadrupole_coupling_size_MHz": 3.26, "highest_NQR_line_MHz": 2.82}, "N7": {"Vzz_1e21_V_per_m2": -6.35, "asymmetry": 0.61, "Vzz_axis": "at 88° to the line to its nearest atom, an H", "isotope": "14N", "quadrupole_coupling_size_MHz": 3.14, "highest_NQR_line_MHz": 2.83}, "N8": {"Vzz_1e21_V_per_m2": -5.72, "asymmetry": 0.54, "Vzz_axis": "at 85° to the line to its nearest atom, an H", "isotope": "14N", "quadrupole_coupling_size_MHz": 2.83, "highest_NQR_line_MHz": 2.5}, "S1": {"Vzz_1e21_V_per_m2": 21.1, "asymmetry": 0.7, "isotope": "33S", "quadrupole_coupling_size_MHz": 35.4, "highest_NQR_line_MHz": 19.1}, "S2": {"Vzz_1e21_V_per_m2": 21.7, "asymmetry": 0.61, "isotope": "33S", "quadrupole_coupling_size_MHz": 36.4, "highest_NQR_line_MHz": 19.3}}}, "ground_state": {"method": "r²SCAN+rVV10", "program": "dft", "energy_above_hull_meV_per_atom": 73, "magnetic_order": "none"}, "notes_on_the_results": {"notes": ["By Löwdin's projections, N1's p orbital along the axis of Vzz holds 1.59 electrons, and the two across it 1.24 each on average; N4's p orbital along the axis of Vzz holds 1.58 electrons, and the two across it 1.24 each on average; N5's p orbital along the axis of Vzz holds 1.65 electrons, and the two across it 1.29 each on average. These counts move charge from anions to cations, so they compare only between sites with like neighbours, and to about 0.03 electron. In our tests such counts followed large changes of a gradient, but not always those of about 10%.", "Where the asymmetry is near 1, Vzz's sign and axis say little.", "The remaining notes are on the crystal's structure and ground state.", "Its volume ends 5% smaller than in the measured structure from which it began. The calculation leaves out thermal and zero-point expansion."]}, "run_times": {"this_property": ["r²SCAN+rVV10 single point with electric field gradients (72 atoms, 72 k-points): 49 s on 16 vCPUs (Intel Xeon).", "r²SCAN+rVV10 single point (72 atoms, 72 k-points): 73 s on 16 vCPUs (Intel Xeon).", "Together these used 33 vCPU-minutes."]}}